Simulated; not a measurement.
{"subject": "Diffusion of one Mg adatom on bare CoSi₂(111), ending in a Si–Co–Si trilayer", "series": ["Adatoms on bare CoSi₂(111), ending in a Si–Co–Si trilayer, in which the adatom changes", "Mg adatoms on bare faces of compounds and semiconductors, in which the substrate changes"], "substrate": "The cell has Co₂₇Si₅₄ and one adatom, in 11.26 × 11.26 Å at 120°, and is 23.1 Å high. The slab was cut from the bulk crystal, with 3 Si–Co–Si trilayers. The lowest is held at the bulk's places. Its lattice constants are r²SCAN+rVV10's. The clean slab was relaxed in each semilocal method, also from one random shake, which found nothing lower by over 0.02 eV.", "method": {"r²SCAN+rVV10": "Plane-wave PAW in the DFT code, with a cutoff of 510 eV (the middle of a smooth one), 3 × 3 k-points centred on Γ, Gaussian smearing of 0.15 eV extrapolated to zero, and a dipole correction. Sites and saddles were run without spin, unless a test of each found a lower magnetic state. Each site and saddle is converged to 0.03 eV/Å on DFT's own forces, and each saddle's DFT curvature along its path is negative or nearly zero, unless a doubt says otherwise. Forces had an SCF tolerance of 1e-6 eV an atom, which is looser than the default. Each energy had the default, and the program's search for lower electronic states.", "rev-vdW-DF2": "Converged in the same way in the same cell, with a cutoff of 420 eV. Its points began at r²SCAN+rVV10's, and it had no search of its own for other sites or paths.", "RPBE": "Converged in the same way in the same cell, with a cutoff of 420 eV. Its points began at r²SCAN+rVV10's, and it had no search of its own for other sites or paths.", "search": "The learned potential PET-OMat-S v1.0.0 and then PET-OMAD-S v1.0.0, corrected to this case's 15 r²SCAN+rVV10 points, proposed the structures. From 7 unlike places it found 3 sites and traced 2 paths between sites. Exchange with the surface's atoms isn't covered. Every energy here is DFT's, but which sites a saddle joins, and the stability of each point in other directions, rest on that corrected potential.", "left_out": "The energies have no zero-point or thermal part, and no spin–orbit coupling. The cell is neutral, and the surface has no defects but those named."}, "known_errors": ["Against 87 measured barriers on flat faces, mostly of metals, r²SCAN+rVV10's median error is 26% (0.08 eV), more often too high than too low, which misses our mark of 20%. Between cases that share an adatom or a substrate and differ by over 0.1 eV, it has the right order in 169 of 186 pairs, with a mean error of 47% of the mean difference. The measurements have errors too, and those of different laboratories sometimes differ severalfold. Only 9 of them aren't on metals (Ge(001), Si(001), TiO2(110), graphene), and there the median error is 31% (0.09 eV), or 26% in PBEsol.", "Against 26 measured adsorption energies of metal atoms, nearly all on metals, r²SCAN+rVV10's median error is 26% (0.53 eV; always guessing the measured median gives 15%), and it binds too strongly in 21. That misses our mark of 10%.", "A harder search from other starts, begun on another potential, was made for 19 random cases of this sort (4 slower ones, on the less symmetric faces above all, had not ended, and may do worse). It changed 1 of 18 barriers by over 0.03 eV (+0.12 eV), and 3 more had a value in only one of the searches. Rearranged structures are only met by chance, and it met one over 0.1 eV below the usual search's lowest in 4 of those cases. In one its lowest site was 0.1 eV (3%) lower.", "Thicker or wider slabs of this sort weren't tried with an adatom."], "meanings": "An adsorption energy is from the clean slab and the free atom, and is negative where the atom binds. A barrier for hopping is the highest saddle on the lowest route that was found from the adatom's lowest site to a copy of it, less that site's energy. A structure counts as rearranged, and not as a site, if an atom of the slab has left its place, or if the adatom lies over 2 Å below where it would touch the slab from above (by covalent radii).", "energies_eV": {"barrier for hopping, in the easiest direction": {"r²SCAN+rVV10": 0.798, "rev-vdW-DF2": 0.622, "RPBE": 0.734}, "adsorption energy": {"r²SCAN+rVV10": -3.21, "rev-vdW-DF2": -2.488, "RPBE": -2.324}}, "agreement_between_methods": ["The barrier for hopping spans 0.176 eV among these 3 methods, or 25% of their mean size.", "The adsorption energy spans 0.886 eV among these 3 methods, or 33% of their mean size.", "They agree on the sign of each energy that more than one of them gives."], "rates_per_second": {"about": "At 25, 100, 250 and 400 °C, for crossing one copy of that saddle from the site that its barrier counts from, by transition-state theory with no tunnelling or recrossing. Every method takes r²SCAN+rVV10's prefactors, which treat the adatom alone, on a held slab, as a quantum harmonic oscillator. The prefactors haven't been checked against measurements, and an error of 0.1 eV in a barrier changes a rate 49-fold at 25 °C and 5.6-fold at 400 °C.", "hopping, in the easiest direction": {"prefactor": "8.2e12, 8.0e12, 7.9e12, 7.8e12 (from vibrations of 6.8, 6.8 and 7.5 THz at the site, and 5.4 and 8.1 THz across the saddle)", "r²SCAN+rVV10": "2.7e-1, 1.3e2, 1.6e5, 8.3e6", "rev-vdW-DF2": "2.5e2, 3.2e4, 8.0e6, 1.7e8", "RPBE": "3.2e0, 9.8e2, 6.7e5, 2.5e7", "fastest_over_slowest": "9.4e2, 2.4e2, 50, 21"}}, "routes_in_r²SCAN+rVV10": {"barrier for hopping, in the easiest direction": "Routes of this height span the whole plane. On the corrected potential one of them has 2 moves, of 2.2 and 2.2 Å, and advances by (-1.9, -3.2) Å."}, "sites_and_saddles_in_r²SCAN+rVV10": {"lowest site": {"nearest_neighbours_A": "3 Si at 2.61, 1 Si at 2.79, 3 Co at 2.81", "height_over_the_clean_slab's_outermost_atom_A": 1.25, "most_displaced_atom_of_the_slab": "Si, by 0.12 Å", "adatom's_Bader_charge_e": 1.54, "adatom's_Hirshfeld_moment_muB": 0.0, "change_in_the_work_function_eV": -0.81, "atoms_around_the_adatom_A": "Mg 0.00 0.00 0.00; Si 0.00 -2.29 -1.25; Si 1.98 1.14 -1.25; Si -1.98 1.14 -1.25; Si 0.00 0.00 -2.79; Co 0.00 2.12 -1.84; Co 1.84 -1.06 -1.84; Co -1.84 -1.06 -1.84"}, "saddle of the hop": {"energy_over_the_lowest_site_eV": 0.798, "nearest_neighbours_A": "1 Co at 2.44, 2 Si at 2.65", "height_over_the_clean_slab's_outermost_atom_A": 1.68, "most_displaced_atom_of_the_slab": "Si, by 0.09 Å", "adatom's_Bader_charge_e": 1.33, "adatom's_Hirshfeld_moment_muB": 0.0, "change_in_the_work_function_eV": -1.09, "adatom's_rough_share_of_the_motion_along_the_path": 0.96, "atoms_around_the_adatom_A": "Mg 0.00 0.00 0.00; Co 0.54 -0.31 -2.36; Si -1.40 -1.45 -1.72; Si 0.56 1.93 -1.72; Si 2.43 -1.40 -1.68; Si -1.35 0.78 -3.15; Co -3.22 -0.30 -2.34; Co -1.35 2.94 -2.34; Si 0.53 -2.48 -3.15; Si 2.41 0.78 -3.15; Si -3.24 1.87 -1.69"}, "other site 1": {"energy_over_the_lowest_site_eV": 0.76, "nearest_neighbours_A": "1 Co at 2.40", "height_over_the_clean_slab's_outermost_atom_A": 1.68, "most_displaced_atom_of_the_slab": "Si, by 0.05 Å", "adatom's_Bader_charge_e": 1.33, "adatom's_Hirshfeld_moment_muB": 0.0, "change_in_the_work_function_eV": -1.07, "atoms_around_the_adatom_A": "Mg 0.00 0.00 0.00; Co 0.00 0.00 -2.40; Si -1.92 -1.11 -1.70; Si 0.00 2.22 -1.70; Si 1.92 -1.11 -1.70; Si -1.88 1.09 -3.15; Si 0.00 -2.18 -3.15; Si 1.89 1.09 -3.15"}}, "clean_surface": {"work_function_eV": {"r²SCAN+rVV10": 5.36, "rev-vdW-DF2": 5.28, "RPBE": 5.04}}, "free_atom": {"moment_muB": {"r²SCAN+rVV10": 0.0, "rev-vdW-DF2": 0.0, "RPBE": 0.0}}, "run_times": ["r²SCAN+rVV10 relaxation of a clean slab (81 atoms): 831 s on 16 vCPUs (AMD EPYC).", "search for sites and paths on the learned potential PET-OMat-S v1.0.0 (82 atoms): 46 s on 8 vCPUs (Intel Xeon).", "r²SCAN+rVV10 single points that steer the search in the DFT code, 2 runs (82 atoms): 19 to 20 s each on one H100.", "search for sites and paths on the learned potential PET-OMAD-S v1.0.0, corrected to the DFT points so far, 2 runs (82 atoms): 138 to 190 s each on 8 vCPUs (AMD EPYC, Intel Xeon).", "r²SCAN+rVV10 points that settle a minimum, and its search for lower states, in the DFT code, 2 runs (82 atoms): 44 to 52 s each on one H100.", "r²SCAN+rVV10 points that settle a saddle, and its search for lower states, in the DFT code (82 atoms): 46 s on one H100.", "r²SCAN+rVV10 single point of a clean slab, with the search for lower states, in the DFT code (81 atoms): 349 s on 16 vCPUs (AMD EPYC).", "r²SCAN+rVV10 states of a free atom in the DFT code (1 atoms): 47 s on 8 vCPUs (AMD EPYC).", "r²SCAN+rVV10 single points for the adatom's vibrations in the DFT code, 2 runs (82 atoms): 20 to 24 s each on one H100.", "rev-vdW-DF2 relaxation of a clean slab, 2 runs (81 atoms): 42 to 301 s each on 16 vCPUs (AMD EPYC).", "rev-vdW-DF2 single point of a clean slab, with the search for lower states, in the DFT code (81 atoms): 312 s on 16 vCPUs (AMD EPYC).", "rev-vdW-DF2 states of a free atom in the DFT code (1 atoms): 15 s on 8 vCPUs (AMD EPYC).", "rev-vdW-DF2 points that settle a minimum, and its search for lower states, in the DFT code (82 atoms): 30 s on one H100.", "rev-vdW-DF2 points that settle a saddle, and its search for lower states, in the DFT code (82 atoms): 32 s on one H100.", "RPBE relaxation of a clean slab, 2 runs (81 atoms): 31 to 265 s each on 16 vCPUs (AMD EPYC, Intel Xeon).", "RPBE single point of a clean slab, with the search for lower states, in the DFT code (81 atoms): 216 s on 16 vCPUs (AMD EPYC).", "RPBE states of a free atom in the DFT code (1 atoms): 7 s on 8 vCPUs (AMD EPYC).", "RPBE points that settle a minimum, and its search for lower states, in the DFT code (82 atoms): 25 s on one H100.", "RPBE points that settle a saddle, and its search for lower states, in the DFT code (82 atoms): 44 s on one H100."]}